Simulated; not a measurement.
{"formula": "C12H8Cl2N4Pd", "space_group": "P2_1/c", "property": "band gap", "method": {"name": "HSE06, without phonons or spin–orbit coupling, but for the values that name the coupling", "program": "dft", "known_error": ""}, "notes": ["If this gap lies between the filled and the empty d levels of Pd, excitations within that shell can absorb light far below it.", "Coordinates of k are in the reciprocal axes of the conventional cell."], "values": {"band_gap_eV": 2.89, "gap_type": "direct", "valence_top_at": "zone-boundary point k = (0.5, 0, 0)", "conduction_bottom_at": "zone-boundary point k = (0.5, 0, 0)", "least_direct_gap_eV": 2.89, "band_gap_with_spin_orbit_eV": 2.86}, "structure": {"cell": {"a": 3.78, "b": 25.669, "c": 7.373, "beta": 108.25}, "sites": [["Pd", "2a", 0, 0, 0], ["C", "4e", 0.0552, 0.1566, 0.8273], ["C", "4e", 0.1062, 0.1099, 0.925], ["C", "4e", 0.2037, 0.6584, 0.8557], ["C", "4e", 0.2692, 0.7052, 0.9645], ["C", "4e", 0.3337, 0.5682, 0.8262], ["C", "4e", 0.4004, 0.6135, 0.9335], ["N", "4e", 0.0854, 0.5668, 0.6506], ["N", "4e", 0.3289, 0.7423, 0.058], ["H", "4e", 0.2147, 0.1907, 0.8907], ["H", "4e", 0.3066, 0.1055, 0.0657], ["H", "4e", 0.3959, 0.1127, 0.4257], ["H", "4e", 0.4828, 0.5326, 0.8792], ["Cl", "4e", 0.1198, 0.5428, 0.2485]], "relaxed_in": "r²SCAN+rVV10", "starting_structure": "a measured one from the Crystallography Open Database"}, "ground_state": {"method": "r²SCAN+rVV10", "program": "dft", "energy_above_hull_meV_per_atom": 314, "band_gap_eV": 1.7, "magnetic_order": "none"}, "notes_on_the_results": {"notes": ["The gap with spin–orbit coupling is HSE06's, less the 0.03 eV that the coupling takes from the gap in r²SCAN on this structure."]}, "run_times": {"this_property": ["HSE06 single point with band energies (54 atoms, 18 k-points, bands at 8 k-points): 63 s on 32 vCPUs (Intel Xeon).", "r²SCAN single point, 2 runs (54 atoms): 11 s (18 k-points) and 28 s (60 k-points) on 16 vCPUs (Intel Xeon).", "r²SCAN single point with band energies, 3 runs (54 atoms, 18 k-points): from 8 s (bands at 11 k-points) to 64 s (bands at 43 k-points) on 16 vCPUs, summing to 92 s.", "r²SCAN+SOC single point with band energies (54 atoms, 18 k-points, with a search for the band edges over many further k-points): 25 s on 16 vCPUs (AMD EPYC).", "Together these used 75 vCPU-minutes.", "Of these, the runs added for a study of the band edges with spin–orbit coupling (methods run: r²SCAN, r²SCAN+SOC) used 42 vCPU-minutes.", "A calculation may also rest on runs that weren't added for it."]}}